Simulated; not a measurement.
{"formula": "MgHgTe2", "space_group": "I-42d", "property": "point defect", "of": {"defect": "interstitial Hg"}, "method": {"name": "HSE06 supercell at one k-point, with the atoms held where r²SCAN+rVV10 left them after a search in PBEsol, and corrected for its size", "program": "VASP 6.6.1, with our DFT code for the band gap and the permittivities, and pydefect 0.10.1 for the correction"}, "notes": ["Charges from +2 to 0 were calculated, in a supercell of 48 atoms whose images lie 12.1 Å apart. There, at one mean-value k-point, away from Γ, VASP relaxed seven defect structures with PBEsol, and then, with r²SCAN+rVV10, the best at each charge that the defect held. A relaxation stops, often at its first step in the second functional, once it is predicted to gain under 4 meV more in the first or 8 meV in the second, and that gain is counted. One that runs out of steps may have up to 50 meV left. The size correction (after Kumagai and Oba) uses a static permittivity of 12.3 to 13.8 by axis.", "Only its likeliest places were calculated, so a lower one may have been missed. Only the nearest neighbours are listed, so longer bonds may be left out.", "The remaining notes are on the crystal's structure and ground state.", "The gap in r²SCAN+rVV10 is typically 20 to 30% too narrow, by our tests.", "With spin–orbit coupling a gap in r²SCAN+rVV10 is usually too narrow, so it needn't be nearer the real one than the gap without."], "caution": "Some of these results are doubtful; see the notes after them.", "structure": {"cell": {"a": 6.464, "c": 13.029}, "sites": [["Mg", "4a", 0, 0, 0], ["Hg", "4b", 0, 0, 0.5], ["Te", "8d", 0.2431, 0.25, 0.125]], "relaxed_in": "r²SCAN+rVV10", "starting_structure": "a calculated one from the Alexandria database"}, "values": {"host_band_gap_eV": 1.63, "stable_charges": [2, 0], "further_charges_may_be_stable": true, "transition_levels": [{"charges": "+2/0", "above_valence_band_eV": 0.92, "below_conduction_band_eV": 0.71}]}, "ground_state": {"method": "r²SCAN+rVV10", "program": "our DFT code", "energy_above_hull_meV_per_atom": 15, "magnetic_order": "none"}, "notes_on_the_results": {"notes": ["VASP then ran HSE06 on three of the defect's structures and on the perfect cell, with the atoms held. Those are the states that were stable in r²SCAN or might become so, and the hybrid hasn't tested any other charge. The valence-band top is the perfect cell's highest level, moved by r²SCAN's step from its k-point to the true top, and the gap of 1.6 eV is HSE06's by our DFT code. These values leave out spin–orbit coupling, which narrows the ground state's gap by 0.24 eV.", "As the Fermi level rises through the gap, the defect's charge goes from +2 to 0. (+2/0) lies 0.92 eV above the valence-band top and 0.71 eV below the conduction-band bottom. It takes more than one electron at once (negative U), and there the charge +1 lies 0.11 eV higher. No negative state was found to be stable in the gap.", "Counting from the valence-band top, the study from r²SCAN+rVV10's energies, in the same gap, has (+2/0) at 0.78 eV.", "At a charge of +2, it has 4 Te at 2.83 to 2.95 Å, 3 Mg at 3.14 to 3.29 Å and 1 Hg at 3.45 Å. At a charge of 0, it has 2 Mg at 2.77 Å, 2 Hg at 3.05 Å and 4 Te at 3.22 to 3.36 Å.", "No run was made at a negative charge, since the search stops where PBEsol shows no level of the defect's own for more electrons, so such a state isn't ruled out.", "Another form of this crystal is 3 meV per atom lower, so this one may be unstable to a distortion that this supercell can't hold."], "on_the_method": {"known_error": "This sort of defect wasn't checked systematically, but donors' levels deeper than 0.1 eV were 0.3 eV from measured ones on average, and anion vacancies' 0.5 eV."}}, "run_times": {"this_property": ["Our DFT code, r²SCAN single point, 2 runs (8 atoms): 9 s (32 k-points) and 13 s (147 k-points) on 4 vCPUs (AMD EPYC).", "Our DFT code, r²SCAN single point with band energies, 3 runs (8 atoms): from 9 s (32 k-points, bands at 3 k-points) to 14 s (75 k-points, bands at 4 k-points) on 4 vCPUs (AMD EPYC), summing to 36 s.", "Our DFT code, HSE06 single point (8 atoms, 75 k-points): 50 s on 16 vCPUs (AMD EPYC).", "Our DFT code, r²SCAN DFPT Γ-point phonons, permittivity and Born charges with their ground state (8 atoms, 75 k-points, further k-points of its own for the field's response): 32 s on 16 vCPUs (AMD EPYC).", "pydefect, finite-size charge corrections, 9 runs: 2 to 3 s each on 4 vCPUs (AMD EPYC), summing to 23 s.", "Its runs, timed or not, include those on the perfect crystal, and the semilocal search for the defect's structures."]}}